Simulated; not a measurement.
{"formula": "Ba3Fe2O7", "space_group": "I4/mmm", "property": "relaxed structure and formation energy", "method": {"name": "r²SCAN+U (U = 2.5 eV on Fe)", "program": "dft", "known_error": "On oxides and halides with a U in our tests, it missed measured formation enthalpies by 0.03 eV per atom and volumes by 1% on average. Its competing phases and elements may have used any of our builds. Put on one zero, their energies agreed within 0.13 meV per atom in nine of ten, but about one magnetic run in fifty ended in another state."}, "notes": ["A learned potential took the relaxation's first steps, and DFT finished it. No distortion of lower symmetry was looked for, except any that an order of spins or orbitals brings, so the crystal may be unstable against one.", "The hull is built from a list of measured and predicted phases of these elements, in the same method. Most of those were relaxed by a learned potential and then loosely by DFT, which in a few left the potential's cell as it was.", "The energies of the metals with a U, and of O₂, F₂ and Cl₂, each have a shift that is fitted to measured formation enthalpies.", "The states at the Fermi level are averaged over about 0.1 eV.", "A label such as Ba1 counts that element's sites, in the structure's order.", "The formation energy is relative to bcc Ba, Fe's fitted energy and O₂'s fitted energy.", "Our list of phases has no other structure of this formula, so none was compared.", "r²SCAN+U can choose the wrong magnetic order, or give one to a crystal that really has none."], "caution": "Some of these results are doubtful; see the notes after them.", "values": {"formation_energy_eV_per_atom": -2.32, "energy_above_hull_meV_per_atom": 19, "band_gap_eV": 0.0, "states_at_fermi_level_per_eV_per_atom": 0.18, "unenhanced_sommerfeld_coefficient_mJ_per_K2_per_mol_of_atoms": 0.42, "density_g_per_cm3": 6.31, "volume_Å3_per_atom": 13.94, "magnetic_order": "ferromagnetic", "kind_of_order_is_decided_in_this_method": false, "net_moment_μB_per_formula_unit": 8.0, "dimensions_of_bonding": 3, "is_polar": false, "nearest_neighbours_Å": {"Fe–O": 1.92, "Ba–O": 2.72}, "neighbours": {"Ba1": "12 O at 2.82 Å [BaO₁₂ cuboctahedron]", "Ba2": "9 O (4 at 2.72, 1 at 2.78 and 4 at 2.82 Å)", "Fe": "6 O (1 at 1.92 and 5 at 1.99 Å) [FeO₆ octahedron]", "O1": "2 Fe at 1.99 Å (180° apart) and 4 Ba at 2.82 Å", "O2": "1 Fe at 1.92 Å and 5 Ba (1 at 2.78 and 4 at 2.82 Å)", "O3": "2 Fe at 1.99 Å (180° apart) and 4 Ba (2 at 2.72 and 2 at 2.82 Å)"}, "shortest_distances_of_other_pairs_Å": {"Ba–Fe": 3.37, "Ba–Ba": 3.84, "Fe–Fe": 3.98}, "lowest_mixture_of_other_formulas": [{"formula": "Ba2FeO4", "space_group": "I4/mmm", "share_of_atoms": 0.583, "formation_energy_eV_per_atom": -2.434, "structure_is_by_analogy": true}, {"formula": "BaFeO3", "space_group": "R3m", "share_of_atoms": 0.417, "formation_energy_eV_per_atom": -2.208}], "energy_above_that_mixture_meV_per_atom": 19}, "structure": {"cell": {"a": 3.986, "c": 21.065}, "sites": [["Ba", "2a", 0, 0, 0], ["Ba", "4e", 0, 0, 0.1824], ["Fe", "4e", 0, 0, 0.4056], ["O", "2b", 0, 0, 0.5], ["O", "4e", 0, 0, 0.3144], ["O", "8g", 0, 0.5, 0.0944]], "relaxed_in": "r²SCAN+U (U = 2.5 eV on Fe)", "before_relaxation": {"source": "a calculated one from the Alexandria database", "space_group": "I4/mmm", "cell": {"a": 4.053, "c": 21.326}, "sites": [["Ba", "2a", 0, 0, 0], ["Ba", "4e", 0, 0, 0.1823], ["Fe", "4e", 0, 0, 0.4051], ["O", "2b", 0, 0, 0.5], ["O", "4e", 0, 0, 0.313], ["O", "8g", 0, 0.5, 0.0946]]}}, "notes_on_the_results": {"notes": ["Through its 12 O, Ba1 shares faces with 6 Ba and 8 Fe, and corners with 12 Ba. Through its 9 O, Ba2 shares faces with 5 Ba and 4 Fe, edges with 4 Ba, and corners with 8 Ba and 1 Fe. Through its 6 O, Fe shares faces with 8 Ba, and corners with 1 Ba and 5 Fe (Fe–O–Fe 180°).", "The Ba₂FeO₄ in the mixture lies 25 meV per atom below a measured form, which is in space group P2_1/c (COD 4318033).", "The relaxed crystal is itself among the listed phases, one built by analogy with a form of Sr₃Fe₂O₇.", "The magnetic order is undecided, since the lowest states are too close to rank with confidence.", "The Fe ions lie on a symmetry axis and, by a rough count from the net moment, may have their d level partly filled, and no run started from a Jahn–Teller distortion that alternates from ion to ion. So r²SCAN+U could have missed a gap that needs such a distortion, or an order of the orbitals or charges.", "Occupations of the d shells' natural orbitals, out of 1 for each spin, with U = 2.5 eV on Fe: Fe, majority 1.00 × 3, 0.90, 0.88 and minority 0.31, 0.26, 0.16 × 2, 0.15.", "The electrons with a U may settle in several states, and this is the lowest that a search found in this cell.", "The crystal comes out as a metal with its U, which suits insulators: a U favours moments, and an order of charges or orbitals that would open a gap can be missed."]}, "run_times": {"relaxation_and_ground_state": ["The learned potential PET-OMat, first guess at the structure, which DFT may not use (12 atoms): 10 s on 4 vCPUs (AMD EPYC).", "r²SCAN+U single point, 8 runs (12 atoms, spin-polarised): from 8 s (64 k-points) to 15 s (200 k-points, light settings) on 4 vCPUs (AMD EPYC), summing to 93 s.", "r²SCAN+U single point, 12 runs (spin-polarised): from 10 s (24 atoms, 100 k-points, light settings) to 3.5 min (48 atoms, 400 k-points) on 16 vCPUs (AMD EPYC), summing to 7.3 min.", "r²SCAN+U search for the lowest filling of the orbitals, 2 runs (12 atoms, 25 k-points, spin-polarised, light settings): 8 to 10 s each on 4 vCPUs (AMD EPYC).", "r²SCAN+U relaxation, 6 runs (spin-polarised): from 18 s (12 atoms, 243 k-points, 6 steps) to 5.7 min (48 atoms, 400 k-points, 5 steps) on 16 vCPUs (AMD EPYC), summing to 10 min.", "r²SCAN+U single point (12 atoms, 243 k-points, light settings): 10 s on 4 vCPUs (AMD EPYC).", "r²SCAN+U single point with band energies, 2 runs (12 atoms, 1,600 k-points, spin-polarised): 29 s (bands at 12 k-points) and 41 s (bands at 157 k-points) on 16 vCPUs (AMD EPYC).", "Together these used 5.2 vCPU-hours."]}}